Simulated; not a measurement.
{"formula": "ZrTaO4", "space_group": "P2_1/c", "property": "electric field gradients and quadrupole couplings", "method": {"name": "r²SCAN", "program": "dft", "known_error": "In our tests on 74 crystals, none a known magnet or with a U, 83 quadrupole couplings lay typically 10% from the measured ones, but small ones can be far off, and in four salts with nearly degenerate d orbitals Fe's Mössbauer splittings were mostly 1.6 to 3 times too large."}, "notes": ["The gradients are for atoms at rest. Vzz is the tensor's principal value of largest size. A coupling is the size of eQVzz/h, for the isotope's tabulated quadrupole moment Q (Stone, IAEA, INDC(NDS)-0833, 2021). A site's number counts its element's sites in the structure's order.", "Spin–orbit coupling is left out, which can move the gradients at and beside Ta. In our tests it moved some heavy elements' by next to nothing, and Bi's in Bi₂Se₃ by over half.", "The gradients are those of the magnetic state, whose order, uneven filling of the orbitals or slight distortion can give a site a gradient or an asymmetry that the structure's symmetry forbids. Where it makes a site's atoms differ, the largest is given. An NQR line leaves out the hyperfine field of that order, which would split it.", "The remaining notes are on the crystal's structure and ground state.", "Without a U, r²SCAN can turn an insulating oxide or halide with moments into a metal.", "r²SCAN can give a metal moments that are too large, or that the real one lacks, and can choose the wrong order."], "caution": "Some of these results are doubtful; see the notes after them.", "structure": {"cell": {"a": 5.774, "b": 4.85, "c": 5.79, "beta": 114.03}, "sites": [["Zr", "2a", 0, 0, 0], ["Ta", "2d", 0.5, 0, 0.5], ["O", "4e", 0.1616, 0.1907, 0.3621], ["O", "4e", 0.3631, 0.7092, 0.6654]], "relaxed_in": "r²SCAN", "starting_structure": "a calculated one from the Alexandria database"}, "values": {"sites": {"Zr": {"Vzz_1e21_V_per_m2": 7.12, "asymmetry": 0.4, "isotope": "91Zr", "quadrupole_coupling_size_MHz": 30.3, "highest_NQR_line_MHz": 8.83}, "Ta": {"Vzz_1e21_V_per_m2": -7.86, "asymmetry": 1.0, "isotope": "181Ta", "quadrupole_coupling_size_MHz": 602, "highest_NQR_line_MHz": 115}, "O1": {"Vzz_1e21_V_per_m2": -1.35, "asymmetry": 0.59, "Vzz_axis": "at 90° to its shortest bond (to Ta)", "isotope": "17O", "quadrupole_coupling_size_MHz": 0.837, "highest_NQR_line_MHz": 0.237}, "O2": {"Vzz_1e21_V_per_m2": 2.34, "asymmetry": 0.96, "Vzz_axis": "towards a neighbouring Ta", "isotope": "17O", "quadrupole_coupling_size_MHz": 1.45, "highest_NQR_line_MHz": 0.386}}}, "ground_state": {"method": "r²SCAN", "program": "dft", "energy_above_hull_meV_per_atom": 117, "magnetic_order": "ferromagnetic", "kind_of_order_is_decided_in_this_method": false}, "notes_on_the_results": {"notes": ["By Löwdin's projections, O1's p orbital along the axis of Vzz holds 1.70 electrons, and the two across it 1.65 each on average; O2's p orbital along the axis of Vzz holds 1.62 electrons, and the two across it 1.68 each on average. These counts move charge from anions to cations, so they compare only between sites with like neighbours, and to about 0.03 electron. In our tests an imbalance of under 0.2 electron followed the gradient poorly.", "At Zr and Ta, a coarser mesh of k-points may change the gradient by up to a quarter, or by 0.04 × 10²¹ V/m² where it is small.", "Where the asymmetry is near 1, Vzz's sign and axis say little.", "The remaining notes are on the crystal's structure and ground state.", "The magnetic order is undecided, since the lowest states are too close to rank with confidence."]}, "run_times": {"this_property": ["r²SCAN single point with electric field gradients, 2 runs (12 atoms, spin-polarised): 41 s (576 k-points) and 79 s (1,280 k-points) on 16 vCPUs (AMD EPYC).", "r²SCAN single point (12 atoms, 576 k-points, spin-polarised): 67 s on 16 vCPUs (AMD EPYC).", "Together these used 50 vCPU-minutes."]}}